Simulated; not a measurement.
{"formula": "Ag2In2TeSe3", "space_group": "C2", "property": "point defect", "of": {"defect": "Se on Te's site"}, "method": {"name": "r²SCAN+rVV10 supercell at one k-point, searched from several starting structures in PBEsol, corrected for its size, and set against HSE06's band edges", "program": "VASP 6.6.1, with our DFT code for the band edges and the permittivity, and pydefect 0.10.1 for the correction"}, "notes": ["An electron that might trap itself beside it wasn't sought. Only the nearest neighbours are listed, so longer bonds may be left out.", "The remaining notes are on the crystal's structure and ground state.", "r²SCAN+rVV10 puts Cu's and Ag's filled d levels too high, so such a compound's gap is typically 0.6 to 1.1 eV too narrow, and can close."], "caution": "Some of these results are doubtful; see the notes after them.", "values": {"host_band_gap_eV": 0.93, "stable_charges": [0], "transition_levels": [], "formation_energy_with_fermi_level_at_valence_band_top_eV": {"0": -0.01}, "formation_energy_with_fermi_level_in_mid_gap_eV": -0.01, "growth_for_these_energies": {"favours_the_defect": "most", "chemical_potentials_from_elements_at_0_K_eV": {"Se": -0.35, "Te": 0.0}, "in_equilibrium_with": ["the phases into which the crystal would decompose, in its place", "solid AgInTe₂ from the Materials Project", "solid Ag₂Te from our own calculations", "solid AgIn₅Se₈ (structure by analogy)"]}}, "structure": {"cell": {"a": 13.485, "b": 6.165, "c": 6.248, "beta": 116.81}, "sites": [["Ag", "4c", 0.1331, 0, 0.8679], ["In", "4c", 0.1272, 0.5196, 0.3848], ["Te", "2a", 0, 0.2526, 0], ["Se", "2b", 0, 0.7603, 0.5], ["Se", "4c", 0.2507, 0.2659, 0.7412]], "relaxed_in": "r²SCAN+rVV10", "starting_structure": "a calculated one from the Open Quantum Materials Database"}, "ground_state": {"method": "r²SCAN+rVV10", "program": "our DFT code", "energy_above_hull_meV_per_atom": 8, "magnetic_order": "none"}, "notes_on_the_results": {"notes": ["Charges from +2 to −2 were calculated, in a supercell of 48 atoms whose images lie 11.5 Å apart. There, at one mean-value k-point, away from Γ, VASP relaxed 15 defect structures with PBEsol, and then, with r²SCAN+rVV10, the best at each charge that the defect held. A relaxation stops, often at its first step in the second functional, once it is predicted to gain under 4 meV more in the first or 8 meV in the second, and that gain is counted. One that runs out of steps may have up to 50 meV left. The size correction (after Kumagai and Oba) uses a static permittivity of 10.2 to 10.9 by axis, from our DFT code's perturbation theory with r²SCAN. That functional gives this crystal a direct gap of only 0.44 eV, so the permittivity is a rough one, from a coarse k-mesh that avoids the points of high symmetry.", "Aligned by the mean electrostatic potential, HSE06's valence-band top lies 0.32 eV below r²SCAN+rVV10's, and its conduction-band bottom 0.22 eV above r²SCAN+rVV10's, whose gap is 0.39 eV with the supercell's settings. These values leave out spin–orbit coupling, which narrows the ground state's gap by 0.08 eV. Unless it is said below, a deep level stays put while those edges move, so its depth changes by that edge's shift.", "The defect is neutral at every Fermi level, with no level in the gap.", "At a charge of 0, it has 2 In at 2.62 Å and 2 Ag at 2.66 Å, where Te had 2 Ag at 2.77 Å and 2 In at 2.78 Å.", "These energies put the crystal 8 meV per atom above its competing phases of other formulas, which is within the functional's error, so it is taken as level with them, which narrows the chemical potentials' range or fixes them.", "When neutral it costs about nothing, so it mixes freely with the host."], "on_the_method": {"known_error": "This sort of defect wasn't checked systematically, but donors' levels deeper than 0.1 eV were 0.4 eV from measured ones on average, and anion vacancies' 0.6 eV; formation energies were 0.5 eV off for Schottky and Frenkel pairs, nearly all in halides, and a like calculation of neutral oxygen vacancies was 0.8 eV off."}}, "run_times": {"this_property": ["Our DFT code, r²SCAN single point, 2 runs (8 atoms): 10 s (36 k-points) and 22 s (180 k-points) on 4 vCPUs (AMD EPYC).", "Our DFT code, r²SCAN single point with band energies (8 atoms, 96 k-points, bands at 180 k-points): 14 s on 16 vCPUs (AMD EPYC).", "Our DFT code, r²SCAN single point with band energies, 3 runs (8 atoms, 96 k-points): from 13 s (bands at 6 k-points) to 16 s (bands at 15 k-points) on 4 vCPUs (AMD EPYC), summing to 43 s.", "Our DFT code, HSE06 single point with band energies (8 atoms, 75 k-points, bands at 1 k-point): 2.5 min on 16 vCPUs (AMD EPYC).", "Our DFT code, HSE06 single point (8 atoms, 75 k-points): 1.9 min on 16 vCPUs (AMD EPYC).", "Our DFT code, r²SCAN single point with band energies (8 atoms, 75 k-points, bands at 4 k-points): 13 s on 4 vCPUs (AMD EPYC).", "Our DFT code, r²SCAN DFPT permittivity and Born charges with their ground state (8 atoms, 32 k-points): 1.9 min on 16 vCPUs (AMD EPYC).", "Our DFT code, r²SCAN DFPT Γ-point phonons with their ground state (8 atoms, 32 k-points): 12 min on 16 vCPUs (AMD EPYC).", "pydefect, finite-size charge corrections, 12 runs: 2 s each on 4 vCPUs, summing to 24 s.", "Its runs, timed or not, include those on the perfect crystal, and any on an element, but not those behind its hull of competing phases."]}}